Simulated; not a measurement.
{"fragment": "SiH3Cl", "formula": "SiH3Cl", "covered_by": "PF3*, 3 in the cell, or 3.1 a nm²", "face": "CsCl-type RuSi(110)", "about": "Part of a network of reactions for the thermal atomic layer deposition of RuSi on itself. The slab was cut from the crystal at rev-vdW-DF2's lattice (a = 2.931 Å), and is 6.3 Å thick, with its lowest 50% of atoms held and Ru and Si outermost. In rev-vdW-DF2 it had the lowest surface energy of 8 endings of 5 low-index faces that aren't polar, each in its smallest cell, at chemical potentials midway between those of the film's equilibria with its two neighbouring solids. In rev-vdW-DF2's tests of this slab with Cl, CO and an adatom, a finer k-mesh than the energies' moved an energy of adsorption by up to 0.03 eV (1.5%), a wider cell (where the site was the same) by 0.02 eV (1.1%), and more held layers by 0.04 eV (2.2%), where the percentages are of those energies' mean size. The film is taken to be this form of the crystal, though it may grow in another, or be amorphous.", "method": "Plane-wave PAW DFT in our DFT code. rev-vdW-DF2 made the structures and vibrations, from starts that learned potentials proposed, and r²SCAN+rVV10, optB88-vdW and RPBE are single points on those structures. optB88-vdW is close kin to rev-vdW-DF2, so their agreement shows little. RPBE has no dispersion, so it binds large fragments too weakly, to the slab and to each other. A star marks what is adsorbed. Energies are electronic, with no zero-point energy unless they say so. PET-MAD ran with D3 dispersion. The slab is Ru32Si32, with its lowest 32 atoms held, in a cell of 0.97 nm² by 27.5 Å, with a dipole correction. Its k-mesh is 2×2 shifted for structures and 3×3 for energies, which are extrapolated from a Gaussian smearing of 0.2 eV. Each energy had a search for lower electronic states. rev-vdW-DF2's also tested for a magnet, and the other methods have spin only where it found one. In a bond or a structure the slab's atoms are marked (s) and the layer's (l), and z is from the slab's highest atom under the layer alone. Atoms count as bonded within 1.22 times the sum of their covalent radii plus 0.1 Å, and hollows of different stacking aren't told apart. Wavenumbers are with the slab held still, so by the reduced mass the stretch of a bond to one of its atoms is too low, by up to about half where that atom is much the lighter. The layer is held still too, so the stretch of a heavy atom's bond to one of its light atoms can be several times too low. The layer's copies are spectators, and whatever the equation names is added to them. Every structure has that same count, which stay whole on the slab but are arranged anew, and its energy is taken against the layer alone, as its own search arranged it, which needn't be the lowest way. What is added can squeeze the spectators into the rest of a small cell, which can cost more than on a wide face at this coverage. Only a metal atom that is added, bare or in a complex, may bond to spectators, and not if one of its ligands is their like. Any other bond to one counts as another species, and so as another step. Whether such a layer would form, or last at a process's temperature, isn't tested here.", "the_layer_alone_in_rev-vdW-DF2": {"copies_by_their_bonds": {"P to 1 Ru": 3}}, "known_errors": ["Against 9 binding energies of H, O and small molecules on Ru, Rh and Ir, derived from measurements, the mean absolute error was 0.33 eV (29% of the mean size) in rev-vdW-DF2, 0.49 (43%) in r²SCAN+rVV10, 0.33 (29%) in optB88-vdW and 0.29 (25%) in RPBE. In rev-vdW-DF2, all of them were too strong. RPBE's error is mostly that of NH₃ and two alkanes, which it binds too weakly or not at all. In rev-vdW-DF2, 7 differences between them of over 0.2 eV (0.61 on average) were 25% off, and 100% had the right sign. So rev-vdW-DF2 missed our pass mark (0.2 eV and 25%, with differences under 50% off and 85% right in sign). Trends between faces are barely tested. No measured case had a halogen, a precursor or a large ligand, or was on Mo or a compound.", "That check is of clean faces. Among spectators only two values were checked, water's binding among O on Ru and CO's barrier to burning among O on Rh (with 0.44 of a layer, against the measured 0.5), and the mean absolute error was 0.18 eV (20% of the mean size) in rev-vdW-DF2, 0.33 (37%) in r²SCAN+rVV10, 0.18 (21%) in optB88-vdW and 0.27 (30%) in RPBE. These are too few for a pass.", "A lower arrangement may exist. A fragment that is no step's reactant has seldom had such a start.", "Of 161 random states and tops on covered faces, a search twice as long from another seed found one lower by over 0.1 eV for 29 (18%), by 1.12 eV at most, and only a higher one for 25. It found one for 1 of the 2 that had none.", "In 14 random cases with no spin in the narrower cells, VASP's r²SCAN+rVV10 gave the saddles' heights over their two ends within 0.008 eV of this program's on average (1.0% of their mean size), and 0.04 eV at worst."], "search": "The learned potential PET-MAD relaxed 56 starts, and then 32 changes to the lowest. The starts brought the free molecule down onto the layer or into a hole in it, or took its poses from the clean face, so a lower form may lie behind a barrier. Some were set aside, as it broke up (13 starts). Another learned potential relaxed the lowest again. DFT relaxed 6 of the proposed structures.", "reaction": "SiH3Cl(g) → SiH3Cl*", "its_energy_eV": {"covered": {"rev-vdW-DF2": -1.33, "r²SCAN+rVV10": -1.47, "optB88-vdW": -1.19, "RPBE": -0.3, "range": "1.17 eV, 109% of their mean size (0.28 eV without RPBE)", "signs": "agree"}, "clean": {"rev-vdW-DF2": -1.68, "r²SCAN+rVV10": -1.9, "optB88-vdW": -1.5, "RPBE": -0.93}}, "rise_from_the_clean_face_eV": {"rev-vdW-DF2": 0.36, "r²SCAN+rVV10": 0.42, "optB88-vdW": 0.31, "RPBE": 0.63, "range": "0.32 eV, 74% of their mean size (0.11 eV without RPBE)", "signs": "agree"}, "entrance": "PET-MAD pressed the molecule through the layer onto the slab and lifted it off in several ways, and DFT relaxed only the highest point of the lowest one or two, with the height of its centre held and springs that keep its bonds from stretching far, which can raise it. A point whose layer then moved by over 0.8 Å is passed over, so the easiest way in may be lower. It lay 3.9 Å from the slab, and at -0.25 eV against the free molecule in rev-vdW-DF2. So no clear barrier over the gas was seen, but the potential may hide one further in. The layer moved by up to 0.3 Å in that relaxation, so a point further in may lie higher.", "in_rev-vdW-DF2": {"bonded": "Si to 2 Ru and 1 Si; H to 1 Ru (×2)", "bonded_on_the_clean_face": "Si to 2 Ru; H to 1 Ru (×2)", "bonds_to_the_slab_Å": {"Si1–Ru(s)": [2.39, 2.51], "Si1–Si(s)": [2.9], "H2–Ru(s)": [1.67], "H4–Ru(s)": [1.71]}, "own_bonds_Å": {"Si1–H2": 1.85, "Si1–H3": 1.49, "Si1–H4": 1.72, "Si1–Cl5": 2.08}, "bader_charge_e": 0.07, "bader_charges_e": {"Si1": 2.08, "H2": -0.24, "H3": -0.63, "H4": -0.42, "Cl5": -0.73}, "work_function_eV": {"the_layer_alone": 5.3, "with_it": 5.28}, "wavenumbers_cm-1": "65 88 150 206 294 365 397 508 668 750 809 1121 1652 1782 2176", "to_the_nearest_spectators_Å": ["H3–F(l) 2.70", "H4–P(l) 3.06", "Cl5–P(l) 3.68"], "structure_Å": "Si1 0.00 0.00 1.91; H2 1.07 1.48 1.56; H3 -1.02 0.70 2.73; H4 -0.86 -1.46 1.63; Cl5 1.32 -0.77 3.33; Si(s) -1.67 1.11 -0.18; Ru(s) -0.74 -1.35 -0.08; Ru(s) 0.91 1.04 -0.04; F(l) -3.31 2.11 2.97; P(l) -2.54 -3.95 2.21; P(l) 2.73 -3.97 2.20"}, "doubts": ["Some of these results are doubtful; see the notes after them."], "notes_on_the_results": {"doubts": ["On PET-MAD 13 of 56 starts of SiH3Cl* broke up, so it may split where it reaches the slab, as most of those starts put it in a ready hole in the layer. Its state is only the lowest that stayed whole.", "In rev-vdW-DF2 1 of 2 starts of SiH3Cl* on the clean face didn't stay as they were. The lowest of those became SiH2Cl* + H*, 0.56 eV above the given state, which may be short-lived.", "On PET-MAD 25 of 40 starts of SiH3Cl* on the clean face broke up, so it may split as it lands. Its state is only the lowest that stayed whole."]}, "run_times": ["a search for a fragment's layers with the learned potential PET-MAD (96 atoms): 1,677 s on 16 vCPUs (AMD EPYC).", "anneals by molecular dynamics, and relaxations with a learned potential, and not DFT (76 atoms): 158 s on one shared H100.", "relaxations with a learned potential, and not DFT, 2 runs (76 to 81 atoms): 2 s each on one shared H100.", "rev-vdW-DF2 relaxation of a slab in our DFT code, 10 runs (76 to 81 atoms): 54 to 478 s each on 16 vCPUs (AMD EPYC, Intel Xeon).", "rev-vdW-DF2 single point on a slab in our DFT code, with a search for lower electronic states, 8 runs (76 to 81 atoms): 26 to 528 s each on 16 vCPUs (AMD EPYC, Intel Xeon).", "a search for a fragment's poses with the learned potential PET-MAD (69 atoms): 256 s on 16 vCPUs (AMD EPYC).", "a search for a fragment's poses among spectators with the learned potential PET-MAD (81 atoms): 409 s on 16 vCPUs (AMD EPYC).", "r²SCAN+rVV10 single point on a slab in our DFT code, with a search for lower electronic states, 4 runs (76 to 81 atoms): 113 to 335 s each on 16 vCPUs (AMD EPYC, Intel Xeon).", "optB88-vdW single point on a slab in our DFT code, with a search for lower electronic states, 4 runs (76 to 81 atoms): 34 to 74 s each on 16 vCPUs (AMD EPYC, Intel Xeon).", "RPBE single point on a slab in our DFT code, with a search for lower electronic states, 4 runs (76 to 81 atoms): 30 to 68 s each on 16 vCPUs (AMD EPYC, Intel Xeon).", "rev-vdW-DF2 force constants of an adsorbate by finite differences in our DFT code (81 atoms): 850 s on 16 vCPUs (Intel Xeon).", "rev-vdW-DF2 relaxation with a molecule's height held in our DFT code, with the learned potential PET-MAD choosing the steps, 2 runs (81 atoms): 102 to 228 s each on 16 vCPUs (Intel Xeon)."]}